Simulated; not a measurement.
{"formula": "Th5Sn3", "space_group": "P6_3/mcm", "property": "electric field gradients and quadrupole couplings", "method": {"name": "r²SCAN", "program": "dft", "known_error": "In our tests on 74 crystals, 83 quadrupole couplings of various elements lay typically 10% from the measured ones, and within 25% four times in five, though small ones can be far off."}, "notes": ["The gradients are for atoms at rest. Vzz is the tensor's principal value of largest size. A coupling is the size of eQVzz/h, for the isotope's tabulated quadrupole moment Q (Stone, IAEA, INDC(NDS)-0833, 2021). A site's number counts its element's sites in the structure's order.", "Spin–orbit coupling is left out, which can move the gradients at and beside Th and Sn. In our tests it moved some heavy elements' by next to nothing, and Bi's in Bi₂Se₃ by over half.", "We haven't compared a gradient at Th1 and Th2 with measurement, so the known error doesn't cover it."], "caution": "Some of these results are doubtful; see the notes after them.", "structure": {"cell": {"a": 9.444, "c": 6.482}, "sites": [["Th", "4d", "1/3", "2/3", 0], ["Th", "6g", 0.2553, 0, 0.25], ["Sn", "6g", 0.6137, 0, 0.25]], "relaxed_in": "r²SCAN", "starting_structure": "a measured one from the Crystallography Open Database"}, "values": {"sites": {"Th1": {"Vzz_1e21_V_per_m2": 46.4, "asymmetry": 0.0, "Vzz_axis": "along c (towards a neighbouring Th)", "isotope": "229Th", "quadrupole_coupling_size_MHz": 3486, "highest_NQR_line_MHz": 1046}, "Th2": {"Vzz_1e21_V_per_m2": -20.1, "asymmetry": 0.7, "Vzz_axis": "at right angles to c (towards a neighbouring Sn)", "isotope": "229Th", "quadrupole_coupling_size_MHz": 1509, "highest_NQR_line_MHz": 420}, "Sn": {"Vzz_1e21_V_per_m2": -6.78, "asymmetry": 0.9}}}, "ground_state": {"method": "r²SCAN", "program": "dft", "energy_above_hull_meV_per_atom": 10, "magnetic_order": "none"}, "notes_on_the_results": {"notes": ["At Sn, a coarser mesh of k-points may change the gradient by up to a quarter, or by 0.04 × 10²¹ V/m² where it is small.", "Where the asymmetry is near 1, Vzz's sign and axis say little.", "The remaining notes are on the crystal's structure and ground state.", "Learned potentials relaxed some other structures of this formula and put them higher, and DFT didn't calculate them, so one may still be lower."]}, "run_times": {"this_property": ["r²SCAN single point with electric field gradients (16 atoms, 490 k-points): 21 s on 16 vCPUs (AMD EPYC).", "r²SCAN single point with electric field gradients (16 atoms, 216 k-points): 45 s on 4 vCPUs (AMD EPYC).", "Together these used 8.6 vCPU-minutes."]}}